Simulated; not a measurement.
{"formula": "NdB6", "space_group": "Pm-3m", "property": "the elastic constants, and the bulk, shear and Young's moduli", "method": {"name": "small strains, starting from the crystal as relaxed in optB86b-vdW", "program": "VASP 6.6.1", "run_in": "optB86b-vdW", "as_run": ["VASP strained the relaxed crystal, in optB86b-vdW."], "in_general": "The cell is strained slightly along each independent direction, its atoms are relaxed, and the elastic constants are read from the stresses, in the ground state's own method and magnetic order. The moduli are Hill's means for a dense polycrystal at 0 K. They say how a perfect crystal gives at first, and nothing of when it yields or breaks. Our DFT code, VASP or ABINIT gives the forces and stresses, and our own scripts fit the constants to them. Outside our DFT code they also relax the atoms, and they correct VASP's stress for its cutoff.", "caveats": ["Our PAW files hold the 4f electrons of Nd in the core, as those of a trivalent ion, so its 4f moments and levels are left out unless a method treats that shell by name."]}, "notes": ["VASP strained the relaxed crystal, in optB86b-vdW."], "caution": "Some of these results are doubtful; see the notes after them.", "values": {"bulk_modulus_in_GPa": 177, "shear_modulus_in_GPa": 108, "Young's_modulus_in_GPa": 270}, "structure": {"cell": {"a": 4.128}, "sites": [["Nd", "1a", 0, 0, 0], ["B", "6f", 0.1992, 0.5, 0.5]], "relaxed_in": "optB86b-vdW", "starting_structure": "a measured one from the Crystallography Open Database"}, "notes_on_the_results": {"notes": ["Elastic constants in GPa (atoms relaxed under strains of about 2%): C₁₁ = 466, C₁₂ = 32.3, C₄₄ = 65.3.", "A polycrystal, by Hill's mean: bulk modulus 177 GPa, shear modulus 108 GPa, Young's modulus 270 GPa, Poisson's ratio 0.25. The crystal is so anisotropic that the mean is only a rough guide, since Reuss's and Voigt's bounds put the shear modulus between 90.6 and 126 GPa."]}, "run_times": {"this_calculation": ["The learned potential PET-OMat, finite-difference Hessian to precondition DFT's relaxation, 2 runs (7 atoms): 16 to 17 s each on 4 vCPUs (AMD EPYC).", "VASP, optB86b-vdW relaxation in a fixed cell for the elastic constants, 2 runs (7 atoms, 16×16×16 k-mesh, 3 steps): 3.5 to 4.2 min each on 16 vCPUs.", "Together these used 2.1 vCPU-hours."]}}